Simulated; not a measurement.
{"material": "amorphous Sc₂Si₂O₇ on 4H-SiC", "family": "amorphous insulators on GaN and silicon carbide", "design": {"channel": "4H-SiC", "host": "Si", "guest": "Sc", "share": 0.5, "nitrogen": 0}, "what": "one cell of amorphous Sc₂Si₂O₇", "formula": "Sc20O70Si20", "method": "Quenched from the melt with the learned potential PET-MAD, which also gave the vibrations, and relaxed with its cell in r²SCAN (our DFT code). The gap with vibrations is from one snapshot, so its difference from the gap at rest is noisy. A gap is at Γ. It passes over one filled level for every 20 anions, and up to as many empty ones that are spread over fewer than ten atoms. The optical permittivity is from r²SCAN in VASP.", "check_against_measurements": {"summary": "Barriers for holes were compared with 18 photoemission values from three groups, mostly of simple oxides on GaN. A change of insulator within one group's values was 0.63 eV off, against 1.03 eV for predicting no change, but among the metal oxides alone it was hardly better than predicting no change. Barriers for electrons failed the same check (1.6 eV off, no better than no change), and oxynitrides, the interface's own dipole and the other properties are unchecked.", "properties": {"barrier for holes": {"bar": "missed, with an error in a change of 0.63 eV, where 0.5 was allowed and predicting no change gives 1.03", "least_change_taken_as_resolved": "0.65 eV"}}, "failed": {"barrier for electrons": "an error in a change of 1.63 eV, against a bar of 0.50 and 1.60 for predicting no change"}}, "known_limit": "Against 12 measured cases on GaN and SiC, ten of this method's conduction edges were within about 0.8 eV, as often high as low. MgO's was about 3 eV too low, and that of an oxide of Al and Ti 1.5 eV too high. So a change in the barrier for electrons between insulators was no better than predicting none.", "caveats": ["By our own rule, a cell is partly crystallised if its cations' strongest Bragg peak is over half a perfect crystal's. Glassy ones have 0.15 to 0.4 of it, and some lie between.", "The hybrid's gaps of these glasses can miss those of real films by about 2 eV either way. Silica's is 9.9 eV against a measured 8.9 (Afanas'ev and Stesmans, 2000), and MgO's barriers on GaN are 2.3 eV for holes and 0.1 for electrons, against a measured 1.2 and 2.8 (Supardan and colleagues, 2019)."], "quench_ps": 14.1, "partly_crystallised": false, "density_g_cm3": 2.727, "optical_permittivity_zz": 2.796, "gap_ev": {"r2scan": 4.991, "hse06": 6.347, "dielectric_dependent_pbe0": 8.149, "dielectric_dependent_pbe0_with_vibrations": 7.742}, "cations": {"Sc": {"anions_around": 5.75, "median_bond_angstrom": 2.107}, "Si": {"anions_around": 4.1, "median_bond_angstrom": 1.629}}, "largest_force_left_ev_angstrom": 0.034, "structure_from_learned_potential": {"lattice_angstrom": [[11.689, 0.0, 0.0], [0.0, 11.689, 0.0], [0.0, 0.0, 11.689]], "sites_fractional": [["Sc", 0.4475, 0.9704, 0.7127], ["O", 0.7455, 0.8578, 0.4746], ["O", 0.5756, 0.6646, 0.478], ["Si", 0.9805, 0.3306, 0.2807], ["O", 0.9354, 0.363, 0.4086], ["Si", 0.6689, 0.9476, 0.5432], ["O", 0.6507, 0.2563, 0.4994], ["O", 0.9223, 0.0563, 0.7654], ["Si", 0.9149, 0.9053, 0.0271], ["O", 0.2182, 0.4919, 0.85], ["O", 0.1968, 0.5996, 0.1199], ["O", 0.6198, 0.5856, 0.1228], ["O", 0.4663, 0.1407, 0.7631], ["Si", 0.0214, 0.7742, 0.8222], ["O", 0.9198, 0.2646, 0.9875], ["Sc", 0.4853, 0.4675, 0.1708], ["O", 0.1067, 0.1834, 0.9149], ["Si", 0.4081, 0.1117, 0.8899], ["O", 0.9684, 0.7468, 0.6956], ["O", 0.4223, 0.669, 0.1474], ["Si", 0.0376, 0.3187, 0.9421], ["O", 0.429, 0.4485, 0.8148], ["O", 0.5551, 0.8911, 0.5996], ["Si", 0.9189, 0.6216, 0.6528], ["O", 0.5514, 0.6502, 0.7088], ["Sc", 0.5183, 0.7391, 0.8455], ["O", 0.5757, 0.7904, 0.0188], ["Sc", 0.0785, 0.0494, 0.8077], ["O", 0.7914, 0.4183, 0.5593], ["Si", 0.3849, 0.5132, 0.4601], ["O", 0.4672, 0.4574, 0.5541], ["O", 0.2707, 0.7381, 0.2757], ["Si", 0.3478, 0.5194, 0.9006], ["Sc", 0.637, 0.5491, 0.6094], ["Si", 0.608, 0.2598, 0.1797], ["O", 0.7925, 0.219, 0.6798], ["Sc", 0.3152, 0.2965, 0.0699], ["Sc", 0.0626, 0.501, 0.1206], ["O", 0.4077, 0.8456, 0.4407], ["O", 0.0016, 0.2031, 0.2378], ["O", 0.2807, 0.0247, 0.3754], ["O", 0.9094, 0.4088, 0.1924], ["Sc", 0.2723, 0.1605, 0.5536], ["O", 0.9568, 0.5724, 0.5223], ["O", 0.6492, 0.3895, 0.2146], ["Si", 0.076, 0.518, 0.8406], ["Sc", 0.4361, 0.7115, 0.3401], ["O", 0.3733, 0.6565, 0.9051], ["O", 0.7275, 0.0947, 0.8653], ["O", 0.3837, 0.8052, 0.74], ["Sc", 0.0917, 0.1505, 0.1002], ["Sc", 0.4617, 0.3423, 0.6953], ["O", 0.3222, 0.9927, 0.5882], ["Sc", 0.2116, 0.271, 0.7829], ["O", 0.1065, 0.4032, 0.2802], ["O", 0.4455, 0.5294, 0.3335], ["Sc", 0.2738, 0.8251, 0.8809], ["O", 0.2659, 0.8095, 0.0491], ["O", 0.2554, 0.1489, 0.1487], ["O", 0.4351, 0.1793, 0.4697], ["O", 0.1194, 0.8745, 0.8154], ["Si", 0.5678, 0.167, 0.4335], ["Si", 0.2798, 0.7068, 0.1377], ["O", 0.9854, 0.5328, 0.7348], ["O", 0.7009, 0.1839, 0.1155], ["O", 0.7334, 0.0093, 0.6484], ["O", 0.3266, 0.3477, 0.2476], ["O", 0.7827, 0.6253, 0.6505], ["Si", 0.9342, 0.7224, 0.207], ["Sc", 0.709, 0.7261, 0.3848], ["O", 0.2166, 0.2388, 0.4009], ["O", 0.1614, 0.1375, 0.6896], ["O", 0.4898, 0.2942, 0.1128], ["O", 0.2571, 0.4591, 0.4358], ["O", 0.9864, 0.0263, 0.02], ["Si", 0.8725, 0.4755, 0.4618], ["O", 0.9309, 0.6111, 0.123], ["Sc", 0.7791, 0.5257, 0.1989], ["Sc", 0.6228, 0.9683, 0.964], ["O", 0.1307, 0.3307, 0.0559], ["Sc", 0.343, 0.1574, 0.2984], ["O", 0.5663, 0.9015, 0.8266], ["Sc", 0.8198, 0.1336, 0.0093], ["O", 0.6233, 0.0431, 0.4517], ["O", 0.0111, 0.4711, 0.9585], ["O", 0.4956, 0.077, 0.9896], ["O", 0.0912, 0.6626, 0.8685], ["Si", 0.7929, 0.0924, 0.7407], ["O", 0.1836, 0.8436, 0.4801], ["O", 0.7868, 0.5424, 0.3748], ["Si", 0.2259, 0.3631, 0.342], ["O", 0.0676, 0.3596, 0.8089], ["O", 0.9284, 0.8236, 0.9138], ["O", 0.6314, 0.3796, 0.6878], ["O", 0.3411, 0.6433, 0.4921], ["Si", 0.7197, 0.3091, 0.6085], ["O", 0.7999, 0.7165, 0.2417], ["O", 0.3675, 0.4632, 0.0288], ["Sc", 0.1613, 0.702, 0.4041], ["O", 0.5807, 0.766, 0.2571], ["O", 0.7846, 0.9523, 0.0383], ["Sc", 0.4614, 0.7436, 0.5902], ["O", 0.0246, 0.7032, 0.3095], ["O", 0.5548, 0.19, 0.2941], ["O", 0.3321, 0.2272, 0.9119], ["Si", 0.5601, 0.7119, 0.1295], ["O", 0.3058, 0.299, 0.6453], ["O", 0.9626, 0.8391, 0.1386], ["Si", 0.2963, 0.924, 0.4683], ["O", 0.3273, 0.9973, 0.8609]]}, "structure_after_r2scan": {"lattice_angstrom": [[11.54, 0.021, -0.326], [0.021, 11.747, 0.077], [-0.326, 0.077, 11.601]], "sites_fractional": [["Sc", 0.4483, 0.9705, 0.7086], ["O", 0.7472, 0.8615, 0.4823], ["O", 0.5711, 0.6646, 0.481], ["Si", 0.9798, 0.3284, 0.2815], ["O", 0.9431, 0.3569, 0.4125], ["Si", 0.6707, 0.9478, 0.5501], ["O", 0.6581, 0.2612, 0.504], ["O", 0.9324, 0.0499, 0.7751], ["Si", 0.9194, 0.9028, 0.0325], ["O", 0.2089, 0.4931, 0.8421], ["O", 0.1919, 0.6011, 0.1081], ["O", 0.6148, 0.5836, 0.124], ["O", 0.4618, 0.1411, 0.7557], ["Si", 0.0157, 0.778, 0.8209], ["O", 0.9218, 0.2589, 0.9895], ["Sc", 0.4805, 0.4655, 0.1735], ["O", 0.1081, 0.1903, 0.9104], ["Si", 0.4027, 0.1149, 0.8812], ["O", 0.9606, 0.7523, 0.69], ["O", 0.4193, 0.6701, 0.1461], ["Si", 0.0337, 0.321, 0.9408], ["O", 0.4264, 0.4568, 0.8137], ["O", 0.5564, 0.8905, 0.6023], ["Si", 0.9156, 0.6291, 0.6396], ["O", 0.5636, 0.6516, 0.7152], ["Sc", 0.5207, 0.7378, 0.8493], ["O", 0.5736, 0.7909, 0.0236], ["Sc", 0.0965, 0.0533, 0.8046], ["O", 0.8094, 0.4129, 0.5735], ["Si", 0.3866, 0.5132, 0.4599], ["O", 0.4733, 0.4603, 0.5591], ["O", 0.2703, 0.7375, 0.2705], ["Si", 0.3419, 0.5228, 0.8969], ["Sc", 0.6342, 0.5476, 0.6111], ["Si", 0.6069, 0.258, 0.1825], ["O", 0.7994, 0.216, 0.6928], ["Sc", 0.3116, 0.2974, 0.0624], ["Sc", 0.0518, 0.5091, 0.1254], ["O", 0.405, 0.8419, 0.4421], ["O", 0.999, 0.2025, 0.2369], ["O", 0.2874, 0.0174, 0.3535], ["O", 0.9035, 0.4085, 0.193], ["Sc", 0.2762, 0.1683, 0.5548], ["O", 0.9697, 0.566, 0.5241], ["O", 0.6474, 0.3865, 0.2196], ["Si", 0.0617, 0.5209, 0.8407], ["Sc", 0.4414, 0.7127, 0.3393], ["O", 0.3686, 0.659, 0.9003], ["O", 0.7344, 0.0921, 0.8738], ["O", 0.3849, 0.8067, 0.7366], ["Sc", 0.0907, 0.1543, 0.1013], ["Sc", 0.4646, 0.3441, 0.7042], ["O", 0.319, 0.9966, 0.5769], ["Sc", 0.2024, 0.2875, 0.7743], ["O", 0.1059, 0.401, 0.277], ["O", 0.4449, 0.5307, 0.3351], ["Sc", 0.2748, 0.8252, 0.8761], ["O", 0.262, 0.8123, 0.0435], ["O", 0.2596, 0.151, 0.1417], ["O", 0.4387, 0.1844, 0.4733], ["O", 0.1171, 0.8739, 0.8115], ["Si", 0.5715, 0.1715, 0.4395], ["Si", 0.2752, 0.7073, 0.1324], ["O", 0.9545, 0.5414, 0.7419], ["O", 0.6992, 0.1807, 0.123], ["O", 0.7348, 0.007, 0.6605], ["O", 0.3286, 0.349, 0.2442], ["O", 0.7812, 0.6419, 0.5956], ["Si", 0.9317, 0.7121, 0.2073], ["Sc", 0.7239, 0.7162, 0.4123], ["O", 0.2202, 0.2344, 0.3939], ["O", 0.1612, 0.1494, 0.6832], ["O", 0.487, 0.2926, 0.11], ["O", 0.2616, 0.4517, 0.4353], ["O", 0.9896, 0.024, 0.0328], ["Si", 0.8803, 0.4665, 0.4679], ["O", 0.906, 0.6109, 0.1141], ["Sc", 0.7721, 0.5218, 0.2043], ["Sc", 0.6229, 0.9677, 0.9698], ["O", 0.1299, 0.3337, 0.0571], ["Sc", 0.3498, 0.1556, 0.2947], ["O", 0.5667, 0.9002, 0.8301], ["Sc", 0.8229, 0.1311, 0.0247], ["O", 0.6242, 0.0467, 0.4593], ["O", 0.0042, 0.4721, 0.9595], ["O", 0.4934, 0.0765, 0.9838], ["O", 0.0838, 0.6631, 0.8671], ["Si", 0.8007, 0.0888, 0.7524], ["O", 0.1792, 0.846, 0.4658], ["O", 0.7855, 0.528, 0.3801], ["Si", 0.2299, 0.3597, 0.3373], ["O", 0.0516, 0.3667, 0.8056], ["O", 0.9283, 0.8272, 0.9146], ["O", 0.6399, 0.3803, 0.6939], ["O", 0.3377, 0.6404, 0.4911], ["Si", 0.7289, 0.31, 0.6184], ["O", 0.81, 0.7156, 0.2667], ["O", 0.364, 0.4653, 0.0258], ["Sc", 0.1706, 0.6982, 0.4003], ["O", 0.5861, 0.7599, 0.2626], ["O", 0.7882, 0.9482, 0.0469], ["Sc", 0.4615, 0.7444, 0.591], ["O", 0.0377, 0.6636, 0.2921], ["O", 0.5546, 0.1909, 0.2978], ["O", 0.3328, 0.2341, 0.9002], ["Si", 0.5586, 0.7103, 0.134], ["O", 0.3063, 0.3091, 0.6444], ["O", 0.9681, 0.8287, 0.1434], ["Si", 0.2937, 0.925, 0.4568], ["O", 0.3164, 0.0037, 0.8501]]}, "run_times": ["r²SCAN and HSE06 on the channel's crystal in our DFT code (8 atoms): 8 s on 16 vCPUs (Intel Xeon).", "melt, quench and vibrations of the glass with PET-MAD, 6 runs (110 atoms): 1,724 to 2,504 s each on 4 vCPUs (AMD EPYC).", "r²SCAN relaxation of the glass in our DFT code, 6 runs (110 atoms): 144 to 370 s each on 16 vCPUs (AMD EPYC, Intel Xeon).", "levels of the glass in our DFT code, once with HSE06 and twice with dielectric-dependent PBE0, 6 runs (110 atoms): 204 to 1,012 s each on 16 vCPUs (AMD EPYC).", "melt and quench of the insulator on the channel with PET-MAD, 10 runs (279 atoms): 654 to 3,065 s each on 16 vCPUs (AMD EPYC, Intel Xeon).", "r²SCAN relaxation of the stack in our DFT code, 10 runs (375 atoms): 153 to 298 s each on 16 vCPUs (AMD EPYC, Intel Xeon)."]}